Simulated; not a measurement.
{"formula": "C24H32N2O4", "space_group": "P-1", "property": "effective masses", "method": {"name": "r²SCAN+rVV10 without spin–orbit coupling or phonons, as the bare bands' conductivity masses, averaged over each edge's carriers at 300 K", "program": "The DFT code and BoltzTraP2 26.3.1"}, "notes": ["A carrier's mass is the harmonic mean over directions.", "The distance to the next band is the least at one k-point, among the states within 0.1 eV of the edge.", "Values are capped at 50 mₑ. A heavier mass is only rough, and the interpolation's noise can make it far too light.", "Coordinates of k are in the reciprocal axes of the conventional cell."], "caution": "Some of these results are doubtful; see the notes after them.", "values": {"electron_mass_mₑ": 3.9, "electron_masses_by_direction_mₑ": {"at 15° from [10−1]": 1.6, "at 8° from [101]": 8.1, "normal to the ac plane": "over 50"}, "electron_density_of_states_mass_mₑ": 5.9, "effective_density_of_conduction_states_at_300_K_per_cm3": 3.6e+20, "conduction_bottom_at": "zone-boundary point k = (0.5, 0.5, 0)", "distance_to_the_next_conduction_band_eV": 0.45, "hole_mass_mₑ": 3.2, "hole_masses_by_direction_mₑ": {"at 9° from [10−1]": 1.3, "at 24° from a": 10, "at 6° from the normal to the ac plane": 15}, "hole_density_of_states_mass_mₑ": 4.2, "effective_density_of_valence_states_at_300_K_per_cm3": 2.2e+20, "valence_top_at": "zone-boundary point k = (0.5, 0.5, 0.5)", "distance_to_the_next_valence_band_eV": 0.38}, "structure": {"cell": {"a": 6.045, "b": 9.158, "c": 9.199, "alpha": 84.19, "beta": 87.05, "gamma": 87.17}, "sites": [["C", "2i", 0.0196, 0.009, 0.0801], ["C", "2i", 0.0637, 0.2294, 0.7878], ["C", "2i", 0.1637, 0.3987, 0.3744], ["C", "2i", 0.2516, 0.3994, 0.1076], ["C", "2i", 0.2781, 0.0943, 0.3728], ["C", "2i", 0.3369, 0.9354, 0.3949], ["C", "2i", 0.332, 0.0281, 0.7665], ["C", "2i", 0.3402, 0.3539, 0.2603], ["C", "2i", 0.3959, 0.1891, 0.2818], ["C", "2i", 0.4173, 0.8718, 0.8074], ["C", "2i", 0.4514, 0.5615, 0.72], ["C", "2i", 0.4648, 0.119, 0.6754], ["H", "2i", -0.0042, 0.8759, 0.9012], ["H", "2i", 0.0079, 0.345, 0.368], ["H", "2i", 0.0914, 0.7495, 0.1511], ["H", "2i", 0.0361, 0.2505, 0.671], ["H", "2i", 0.0913, 0.3522, 0.097], ["H", "2i", 0.1866, 0.9665, 0.1046], ["H", "2i", 0.1284, 0.1276, 0.4334], ["H", "2i", 0.1306, 0.5174, 0.3576], ["H", "2i", 0.187, 0.303, 0.8176], ["H", "2i", 0.2273, 0.519, 0.0918], ["H", "2i", 0.2215, 0.3738, 0.485], ["H", "2i", 0.3224, 0.5792, 0.8043], ["H", "2i", 0.3673, 0.3658, 0.0214], ["H", "2i", 0.3843, 0.5946, 0.613], ["H", "2i", 0.42, 0.2337, 0.6479], ["H", "2i", 0.4981, 0.4442, 0.7268], ["O", "2i", 0.2172, 0.8536, 0.4781], ["O", "2i", 0.34, 0.8014, 0.9171], ["N", "2i", 0.1344, 0.0761, 0.8231]], "relaxed_in": "r²SCAN+rVV10", "starting_structure": "a measured one from the Crystallography Open Database"}, "ground_state": {"method": "r²SCAN+rVV10", "program": "dft", "energy_above_hull_meV_per_atom": 179, "magnetic_order": "none"}, "notes_on_the_results": {"notes": ["Electrons, whose edge lies at the zone-boundary point k = (0.5, 0.5, 0): 1.57 mₑ at 15° from [10−1], 8.11 at 8° from [101] and 140 normal to the ac plane, with a harmonic mean of 3.91. Their density-of-states mass, with all bands and valleys, is 5.86 mₑ. At the edge's own wavevector, the next band lies 0.62 eV higher. Among the states within 0.1 eV of the edge, that vertical distance falls to about 0.45 eV.", "HSE06 puts the conduction bottom at zone-boundary point k = (0.5, 0, 0), so the electrons' masses may differ from these.", "The remaining notes are on the crystal's structure and ground state.", "Its volume ends 9% smaller than in the measured structure from which it began. The calculation leaves out thermal and zero-point expansion.", "In our tests on crystals of molecules, so narrow a gap in r²SCAN+rVV10 was typically 25 to 40% narrower than HSE06's, which may itself be too narrow."], "on_the_method": {"known_error": "We have no test on crystals of molecules or on bands as narrow as its electrons' and holes', whose masses depend strongly on the functional, and whose real carriers often hop as small polarons."}}, "run_times": {"this_property": ["r²SCAN+rVV10 single point with band energies, 6 runs (62 atoms, 24 k-points): from 10 s (bands at 1 k-point) to 44 s (bands at 320 k-points) on 16 vCPUs (AMD EPYC), summing to 2.9 min.", "BoltzTraP2, band interpolation and Boltzmann transport (62 atoms, 3 bands, 576 irreducible k-points): 5 s on 4 vCPUs (AMD EPYC).", "Together these used 46 vCPU-minutes."]}}